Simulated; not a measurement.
{"formula": "SnS2", "space_group": "Fd-3m", "property": "point defect", "of": {"defect": "interstitial H"}, "method": {"name": "r²SCAN supercell at one k-point, searched from several starting structures in PBEsol, corrected for its size, and set against HSE06's band edges", "program": "VASP 6.6.1, with our DFT code for the band edges and the permittivity, and pydefect 0.10.1 for the correction", "known_error": "Hydrogen's levels were 0.07 eV from measured ones on average in eight semiconductors; formation energies were 0.5 eV off for Schottky and Frenkel pairs, nearly all in halides, and a like calculation of neutral oxygen vacancies was 0.8 eV off."}, "notes": ["Charges from +1 to −1 were calculated, in a supercell of 48 atoms whose images lie 10.4 Å apart. There, at one mean-value k-point, away from Γ, VASP relaxed ten defect structures with PBEsol, and then, with r²SCAN, the best at each charge that the defect held. A relaxation stops, often at its first step in the second functional, once it is predicted to gain under 4 meV more in the first or 8 meV in the second, and that gain is counted. One that runs out of steps may have up to 50 meV left. The size correction (after Kumagai and Oba) uses a static permittivity of 12.6.", "Only the nearest neighbours are listed, so longer bonds may be left out.", "The remaining notes are on the crystal's structure and ground state.", "The gap in r²SCAN is typically 20 to 30% too narrow, by our tests."], "caution": "Some of these results are doubtful; see the notes after them.", "structure": {"origin_choice": 2, "cell": {"a": 10.44}, "sites": [["Sn", "16c", 0, 0, 0], ["S", "32e", 0.2469, 0.2469, 0.2469]], "relaxed_in": "r²SCAN", "starting_structure": "a calculated one from the Materials Project"}, "values": {"host_band_gap_eV": 2.08, "stable_charges": [1, 0], "transition_levels": [{"charges": "+1/0", "above_valence_band_eV": 2.03, "below_conduction_band_eV": 0.04, "kind": "shallow donor"}], "formation_energy_with_fermi_level_at_valence_band_top_eV": {"+1": -0.53, "0": 1.5, "-1": 3.7}, "formation_energy_with_fermi_level_in_mid_gap_eV": 0.51, "growth_for_these_energies": {"favours_the_defect": "most", "chemical_potentials_from_elements_at_0_K_eV": {"H": -0.71}, "in_equilibrium_with": ["H₂ gas at 1000 K and 1 bar"]}}, "ground_state": {"method": "r²SCAN", "program": "our DFT code", "energy_above_hull_meV_per_atom": 0, "magnetic_order": "none"}, "notes_on_the_results": {"notes": ["Aligned by the mean electrostatic potential, HSE06's valence-band top lies 0.36 eV below r²SCAN's, and its conduction-band bottom 0.18 eV above r²SCAN's, whose gap is 1.54 eV with the supercell's settings. These values leave out spin–orbit coupling, which hardly changes the ground state's gap. Unless it is said below, a deep level stays put while those edges move, so its depth changes by that edge's shift.", "The level (+1/0) is shallow: no deeper state of its electron was found by a search that began in PBEsol, and a hydrogen-like model with a calculated band mass of 0.5 free-electron masses binds it by roughly 0.043 eV. No negative state was found to be stable in the gap (though the crossing (+1/−1) lies only 0.04 eV inside the conduction band).", "At a charge of +1, it has 1 S at 1.37 Å.", "At a charge of −1 it or the atoms near it can rearrange, but the best such structure that was found misses being stable by 0.12 eV where it comes nearest: it has 1 S at 1.38 Å.", "H₂ is taken as no richer than at 1000 K and 1 bar, and all else is at 0 K. Steam and hydrogen's other gaseous compounds are counted only as solids at 0 K, so in a crystal that hydrogen reduces easily the true formation energy is higher. With the Fermi level less than 0.53 eV above the valence-band top its energy is below zero, so it would form until it had pushed the Fermi level back.", "Another form of this crystal is 4 meV per atom lower, so this one may be unstable to a distortion that this supercell can't hold."]}, "run_times": {"this_property": ["Our DFT code, HSE06 single point (12 atoms, 3×3×3 k-mesh): 15 s on 16 vCPUs (AMD EPYC).", "Our DFT code, HSE06 single point with band energies (12 atoms, 3×3×3 k-mesh, bands at 1 k-point): 16 s on 16 vCPUs (AMD EPYC).", "Our DFT code, r²SCAN single point with band energies (12 atoms, 4×4×4 k-mesh, bands at 4 k-points): 7 s on 4 vCPUs (Intel Xeon 6975P-C).", "Our DFT code, r²SCAN DFPT Γ-point phonons, permittivity and Born charges with their ground state (12 atoms, 4×4×4 k-mesh, further k-points of its own for the field's response): 62 s on 4 vCPUs (Intel Xeon 6975P-C).", "pydefect, finite-size charge corrections, 11 runs: 2 to 3 s each on 4 vCPUs, summing to 24 s.", "Its runs, timed or not, include those on the perfect crystal, and any on an element, but not those behind its hull of competing phases."]}}